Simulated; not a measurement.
{"formula": "BiAsTe3", "space_group": "P2_1/m", "property": "refractive index and optical absorption", "method": {"name": "r²SCAN with spin–orbit coupling, by independent particles, with the shift that would give HSE06's gap without the coupling, and without excitons, local fields or phonons", "program": "dft", "known_error": "In our tests it missed 15 measured gaps of compounds of Tl, Pb or Bi by 0.4 eV on average, mostly too low, and eight refractive indices were 4% too high."}, "notes": ["Each transition is smeared by 0.1 eV, which limits how well an onset is placed.", "The remaining notes are on the crystal's structure and ground state.", "The ground state's two gaps alone don't show whether spin–orbit coupling has inverted the bands.", "Without spin–orbit coupling, the gap in r²SCAN+rVV10 of a compound of Pb, Bi or Po can be far wider than the real one, as it is in PbTe and Bi₂Te₃.", "With spin–orbit coupling a gap in r²SCAN+rVV10 is usually too narrow, unless the bands are inverted, so it needn't be nearer the real one than the gap without."], "values": {"refractive_index_at_long_wavelengths": 5.53, "electronic_permittivity": 30.6, "refractive_index_at_589_nm": 5.06, "refractive_index_at_589_nm_by_polarisation": {"along b": 4.95, "at 39° from c": 5.0, "at 30° from a": 5.34}, "birefringence_at_long_wavelengths": 1.095, "birefringence_at_589_nm": 0.387, "abbe_number": null, "onset_of_direct_absorption_at_1_per_μm_eV": 0.69, "onset_above_band_gap_eV": 0.21, "onset_of_direct_absorption_at_10_per_μm_eV": 0.86, "direct_absorption_at_589_nm_per_μm": 73, "efficiency_of_an_ideal_solar_cell_0.5_μm_thick_by_direct_absorption_percent": 12.3}, "structure": {"cell": {"a": 7.166, "b": 4.177, "c": 11.136, "beta": 99.86}, "sites": [["Bi", "2e", 0.1469, 0.25, 0.1446], ["As", "2e", 0.2701, 0.25, 0.4955], ["Te", "2e", 0.5454, 0.25, 0.3511], ["Te", "2e", 0.7371, 0.25, 0.0292], ["Te", "2e", 0.9538, 0.25, 0.6544]], "relaxed_in": "r²SCAN+rVV10", "starting_structure": "a calculated one from the Alexandria database"}, "ground_state": {"method": "r²SCAN+rVV10", "program": "dft", "energy_above_hull_meV_per_atom": 56, "magnetic_order": "none"}, "notes_on_the_results": {"notes": ["Every transition is moved up by 0.23 eV, which without the coupling would make the least direct gap 1.13 eV, as in HSE06. The coupling narrows r²SCAN's least direct gap by 0.44 eV, to 0.46 eV, which the shift makes 0.69 eV. It narrows r²SCAN's band gap by 0.39 eV, and the same change turns the 0.87 eV in HSE06 into 0.48 eV.", "The polarisations' onsets lie close together: their spread, from where one reaches 1 per μm to where all do, is 0.03 eV.", "Up to 8 eV, the mean ε₂, smoothed, has peaks of 28 at 1.2 eV and 35 at 2.3 eV.", "Light of 589 nm lies above the direct gap, so the index there is the real part of a complex one, which we haven't tested and which can change fast with the wavelength. The mean index doesn't rise from 656 nm to 486, where it is 5.41 and 3.92, so it has no Abbe number.", "Sunlight (AM1.5G) offers 66.8 mA/cm² above the band gap of 0.48 eV, of which a film 500 nm thick on a mirror, with no reflection at its front, absorbs 60.7 by direct transitions. With only the radiative loss of a perfect absorber with that gap, a film's efficiency would be 12.3%.", "Without the coupling, by the same functional and shift, absorption would reach 1 per μm at 1.13 eV, which is 0.26 eV above its band gap of 0.87 eV; at 589 nm the absorption would be 68 per μm and the index 5.34; a film's efficiency would be 22.8%."]}, "run_times": {"this_property": ["r²SCAN single point, 2 runs (10 atoms): 8 s (30 k-points) and 18 s (126 k-points) on 4 vCPUs (AMD EPYC).", "r²SCAN single point with band energies, 3 runs (10 atoms, 72 k-points): from 9 s (bands at 51 k-points) to 24 s (bands at 149 k-points) on 16 vCPUs (AMD EPYC), summing to 44 s.", "HSE06 single point with band energies (10 atoms, 70 k-points, bands at 9 k-points): 37 s on 32 vCPUs (AMD EPYC).", "r²SCAN+SOC single point with band energies (10 atoms, 48 k-points, with a search for the band edges over many further k-points): 20 s on 16 vCPUs (AMD EPYC).", "r²SCAN+SOC ground state and band symmetries (10 atoms, 96 k-points): 90 s on 16 vCPUs (AMD EPYC).", "r²SCAN+SOC single point with independent-particle optics (10 atoms, 120 k-points, 960-point k-mesh for the optics, 114 empty bands): 21 min on 32 vCPUs (AMD EPYC).", "r²SCAN single point with independent-particle optics (10 atoms, 120 k-points, 960-point k-mesh for the optics, 57 empty bands): 99 s on 16 vCPUs (AMD EPYC).", "r²SCAN single point with independent-particle optics (10 atoms, 100 k-points, 57 empty bands): 14 min on 4 vCPUs (AMD EPYC).", "Together these used 14 vCPU-hours."]}}